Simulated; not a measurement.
{"pair": "Na–K", "atomic_numbers": [11, 19], "series": ["Short-range repulsion between Na and another atom", "Short-range repulsion between K and another atom"], "about": "The energy of two neutral atoms as they're pushed together, over that of the separate atoms in the same method. It sets how an ion scatters and slows in plasma etching, sputtering and implantation. Each value is that of the lowest electronic state found with the nuclei at rest. A real collision can be too fast to stay in that state, and can eject electrons, and in a solid the neighbours change the last few eV.", "method": "All-electron calculations in PySCF, spin-unrestricted, with scalar relativity (spin-free X2C), Gaussian nuclei, density fitting and no spin–orbit coupling. The basis is Dyall's uncontracted all-electron triple-zeta one, to which we added even-tempered diffuse functions, and d and f functions in its gaps. It has no counterpoise correction. Of the functionals, r²SCAN is the main one, and only ωB97M-V has a term for dispersion.", "search": "At each distance r²SCAN searched the spins and the numbers of filled σ, π, δ and φ orbitals, in the like double-zeta basis, with real orbitals and the symmetry C2v. It moved one electron at a time, tried the neighbouring distances' configurations and orbitals, and tried opposite spins on the two atoms. The other methods ranked up to twelve of its configurations within 2 eV of its lowest, in that basis. Its own lowest few and each of theirs were then run in the triple-zeta basis, where each method gives its lowest. They all start from r²SCAN's orbitals, so they can miss a state that it puts higher or lacks, as where Hartree–Fock would part the two spins further, or slide into another of the same symmetry. No solution's stability was tested, so one may be a saddle point, and too high. For each free atom, up to eight within 2 eV were run in every method. A d-block atom was also run from every high-spin filling of its s and d orbitals, and of their hybrids. Under about 100 eV, Hartree–Fock then made a like search of its own for the pair, and gives the lower of its two results. MP2 and CCSD(T) weren't run on that search's states.", "correlated_methods": "CCSD(T) is unrestricted MP2 in the triple-zeta basis, plus the difference between CCSD(T) and MP2 in the double-zeta one, without its highest empty orbitals. For the pair it's the lowest over the configurations that are lowest in r²SCAN, ωB97M-V or MP2. A run with an amplitude over 0.6 has broken down, and isn't counted, for the pair or for an atom. CCSD(T) also needs the same Hartree–Fock determinant in both bases. So under 100 eV it isn't given where a jump in the difference between their MP2 correlation energies suggests otherwise, as at about 0.2% of points. MP2 and CCSD(T) correlate all 30 electrons.", "formulas": "ZBL, Kr–C and Molière aren't calculations of this pair. They're the general screened Coulomb formulas that simulators of sputtering and implantation use, with the last two on Firsov's screening length, as in SDTrimSP's manual (Mutzke et al., report IPP 2019-02).", "numerical_checks": "A sample of 89 pairs was searched again, about twice as widely. Atoms with open d shells are the hardest to search, and there is one such atom in 39 of those pairs, and two in 14. Of the sample's 1845 distances, the second search was over 0.05 eV lower at 5 (at worst by 0.08 eV, for Mg–La at 2.2 Å, or 4% of its energy of 2.11 eV), and the first at 4 (at worst by 0.12 eV, for Br–Zr at 2 Å, or 7.1% of its energy of -1.67 eV). At 24 test geometries of 12 pairs, a much finer grid, exact integrals on the same density, and dropping fewer nearly dependent functions each moved r²SCAN's repulsion by at most 0.004 eV, and at most 0.7%.", "lab_check": "This sort of pair hasn't been checked against measurements, which we have only for pairs of noble gases. Pairs of noble gases missed our check against 26 curves of 14 pairs, which were fitted to the scattering of fast beams between 1954 and 1974, and mostly come from one review (Leonas, Sov. Phys. Usp. 15, 266 (1973)). At the middles of those curves, from 0.4 to 78 eV, r²SCAN's closest approach is off by a mean 5.4% (the mark was 5%, the signed mean is +3.7% and the worst 13%), CCSD(T)'s by 5.4% and the ZBL formula's by 9.7%. In its changes between pairs, of a mean 0.61 Å, r²SCAN is off by 21% (the mark was a third), with the right sign in 219 of the 222 over 0.1 Å.", "free_atoms_in_r²SCAN": {"Na": {"spin": 1, "highest_filled_level_eV": -3.11}, "K": {"spin": 1, "highest_filled_level_eV": -2.59}}, "energies_eV": [{"distance_Å": 0.125, "r²SCAN": 10547.5, "LDA": 10532.7, "PBE0": 10546.7, "ωB97M-V": 10550.3, "Hartree–Fock": 10562.1, "MP2": 10550.5, "CCSD(T)": 10552.2, "ZBL": 10108.5, "Kr–C": 10436.4, "Molière": 9986.1}, {"distance_Å": 0.15, "r²SCAN": 7728.8, "LDA": 7714.7, "PBE0": 7728.0, "ωB97M-V": 7731.5, "Hartree–Fock": 7742.5, "MP2": 7732.2, "CCSD(T)": 7733.5, "ZBL": 7359.3, "Kr–C": 7626.5, "Molière": 7308.2}, {"distance_Å": 0.2, "r²SCAN": 4489.4, "LDA": 4477.4, "PBE0": 4488.3, "ωB97M-V": 4491.2, "Hartree–Fock": 4499.5, "MP2": 4491.3, "CCSD(T)": 4492.1, "ZBL": 4284.3, "Kr–C": 4495.0, "Molière": 4327.4}, {"distance_Å": 0.25, "r²SCAN": 2818.3, "LDA": 2807.5, "PBE0": 2817.0, "ωB97M-V": 2819.4, "Hartree–Fock": 2826.2, "MP2": 2819.2, "CCSD(T)": 2819.7, "ZBL": 2705.8, "Kr–C": 2886.2, "Molière": 2808.0}, {"distance_Å": 0.3, "r²SCAN": 1893.5, "LDA": 1883.4, "PBE0": 1892.4, "ωB97M-V": 1894.4, "Hartree–Fock": 1901.5, "MP2": 1894.5, "CCSD(T)": 1895.0, "ZBL": 1804.3, "Kr–C": 1959.1, "Molière": 1940.2}, {"distance_Å": 0.35, "r²SCAN": 1349.8, "LDA": 1341.4, "PBE0": 1349.1, "ωB97M-V": 1351.0, "Hartree–Fock": 1356.8, "MP2": 1351.1, "CCSD(T)": 1351.6, "ZBL": 1252.2, "Kr–C": 1382.7, "Molière": 1402.7}, {"distance_Å": 0.4, "r²SCAN": 1006.2, "LDA": 999.1, "PBE0": 1005.8, "ωB97M-V": 1007.3, "Hartree–Fock": 1013.4, "MP2": 1007.8, "CCSD(T)": 1008.3, "ZBL": 896.5, "Kr–C": 1004.6, "Molière": 1048.8}, {"distance_Å": 0.45, "r²SCAN": 751.1, "LDA": 745.2, "PBE0": 750.6, "ωB97M-V": 751.8, "Hartree–Fock": 756.7, "MP2": 752.4, "CCSD(T)": 752.2, "ZBL": 658.2, "Kr–C": 746.8, "Molière": 804.3}, {"distance_Å": 0.5, "r²SCAN": 554.6, "LDA": 550.0, "PBE0": 554.2, "ωB97M-V": 555.3, "Hartree–Fock": 558.9, "MP2": 555.3, "CCSD(T)": 555.4, "ZBL": 493.4, "Kr–C": 565.6, "Molière": 628.8}, {"distance_Å": 0.6, "r²SCAN": 313.4, "LDA": 309.9, "PBE0": 313.2, "ωB97M-V": 314.0, "Hartree–Fock": 316.8, "MP2": 314.0, "CCSD(T)": 314.0, "ZBL": 291.4, "Kr–C": 339.3, "Molière": 400.7}, {"distance_Å": 0.7, "r²SCAN": 190.4, "LDA": 187.4, "PBE0": 190.2, "ωB97M-V": 190.5, "Hartree–Fock": 193.2, "MP2": 190.6, "CCSD(T)": 190.4, "ZBL": 181.1, "Kr–C": 213.4, "Molière": 265.2}, {"distance_Å": 0.8, "r²SCAN": 123.8, "LDA": 121.1, "PBE0": 123.5, "ωB97M-V": 123.7, "Hartree–Fock": 126.3, "MP2": 124.0, "CCSD(T)": 123.7, "ZBL": 117.0, "Kr–C": 139.2, "Molière": 180.1}, {"distance_Å": 0.9, "r²SCAN": 85.3, "LDA": 82.92, "PBE0": 84.98, "ωB97M-V": 85.1, "Hartree–Fock": 87.6, "MP2": 85.52, "CCSD(T)": 85.25, "ZBL": 77.81, "Kr–C": 93.51, "Molière": 124.5}, {"distance_Å": 1.0, "r²SCAN": 60.82, "LDA": 58.74, "PBE0": 60.56, "ωB97M-V": 60.62, "Hartree–Fock": 63.07, "MP2": 61.09, "CCSD(T)": 60.86, "ZBL": 52.98, "Kr–C": 64.31, "Molière": 87.27}, {"distance_Å": 1.1, "r²SCAN": 43.46, "LDA": 41.61, "PBE0": 43.24, "ωB97M-V": 43.27, "Hartree–Fock": 45.63, "MP2": 43.67, "CCSD(T)": 43.51, "ZBL": 36.79, "Kr–C": 45.07, "Molière": 61.81}, {"distance_Å": 1.2, "r²SCAN": 30.59, "LDA": 28.95, "PBE0": 30.39, "ωB97M-V": 30.39, "Hartree–Fock": 32.52, "MP2": 30.67, "CCSD(T)": 30.55, "ZBL": 25.97, "Kr–C": 32.08, "Molière": 44.15}, {"distance_Å": 1.3, "r²SCAN": 21.23, "LDA": 19.83, "PBE0": 21.07, "ωB97M-V": 21.03, "Hartree–Fock": 22.88, "MP2": 21.22, "CCSD(T)": 21.11, "ZBL": 18.6, "Kr–C": 23.11, "Molière": 31.76}, {"distance_Å": 1.4, "r²SCAN": 14.65, "LDA": 13.47, "PBE0": 14.52, "ωB97M-V": 14.45, "Hartree–Fock": 16.06, "MP2": 14.6, "CCSD(T)": 14.49, "ZBL": 13.5, "Kr–C": 16.82, "Molière": 22.99}, {"distance_Å": 1.5, "r²SCAN": 10.13, "LDA": 9.132, "PBE0": 10.03, "ωB97M-V": 9.93, "Hartree–Fock": 11.35, "MP2": 10.06, "CCSD(T)": 9.942, "ZBL": 9.915, "Kr–C": 12.34, "Molière": 16.72}, {"distance_Å": 1.6, "r²SCAN": 7.063, "LDA": 6.209, "PBE0": 6.988, "ωB97M-V": 6.862, "Hartree–Fock": 8.151, "MP2": 6.993, "CCSD(T)": 6.86, "ZBL": 7.364, "Kr–C": 9.121, "Molière": 12.22}, {"distance_Å": 1.8, "r²SCAN": 3.567, "LDA": 2.912, "PBE0": 3.51, "ωB97M-V": 3.358, "Hartree–Fock": 4.473, "MP2": 3.504, "CCSD(T)": 3.355, "ZBL": 4.188, "Kr–C": 5.062, "Molière": 6.6}, {"distance_Å": 2.0, "r²SCAN": 1.889, "LDA": 1.345, "PBE0": 1.828, "ωB97M-V": 1.667, "Hartree–Fock": 2.698, "MP2": 1.839, "CCSD(T)": 1.682, "ZBL": 2.47, "Kr–C": 2.856, "Molière": 3.609}, {"distance_Å": 2.2, "r²SCAN": 0.997, "LDA": 0.509, "PBE0": 0.92, "ωB97M-V": 0.756, "Hartree–Fock": 1.75, "MP2": 0.956, "CCSD(T)": 0.795, "ZBL": 1.502, "Kr–C": 1.632, "Molière": 1.993}, {"distance_Å": 2.4, "r²SCAN": 0.457, "LDA": -0.001, "PBE0": 0.359, "ωB97M-V": 0.195, "Hartree–Fock": 1.17, "MP2": 0.42, "CCSD(T)": 0.257, "ZBL": 0.938, "Kr–C": 0.941, "Molière": 1.11}, {"distance_Å": 2.6, "r²SCAN": 0.094, "LDA": -0.337, "PBE0": -0.019, "ωB97M-V": -0.182, "Hartree–Fock": 0.772, "MP2": 0.062, "CCSD(T)": -0.102, "ZBL": 0.599, "Kr–C": 0.547, "Molière": 0.623}, {"distance_Å": 2.8, "r²SCAN": -0.156, "LDA": -0.558, "PBE0": -0.278, "ωB97M-V": -0.436, "Hartree–Fock": 0.485, "MP2": -0.182, "CCSD(T)": -0.347, "ZBL": 0.389, "Kr–C": 0.32, "Molière": 0.351}], "closest_approach": {"about": "The turning point of a head-on collision with that energy in the centre-of-mass frame, by interpolating each method's energies.", "values": [{"energy_eV": 1, "distance_Å": {"r²SCAN": 2.199, "LDA": 2.07, "PBE0": 2.178, "ωB97M-V": 2.135, "Hartree–Fock": 2.477, "MP2": 2.187, "CCSD(T)": 2.143, "ZBL": 2.372, "Kr–C": 2.378, "Molière": 2.436}, "formulas'_errors_in_%_of_r²SCAN's_distance": {"ZBL": 7.9, "Kr–C": 8.1, "Molière": 10.8}, "of_the_methods_but_Hartree–Fock": {"spread_in_%_of_r²SCAN's_distance": 5.9, "against_ZBL": "all stop the atoms closer together"}}, {"energy_eV": 3, "distance_Å": {"r²SCAN": 1.854, "LDA": 1.792, "PBE0": 1.848, "ωB97M-V": 1.832, "Hartree–Fock": 1.955, "MP2": 1.847, "CCSD(T)": 1.832, "ZBL": 1.925, "Kr–C": 1.983, "Molière": 2.062}, "formulas'_errors_in_%_of_r²SCAN's_distance": {"ZBL": 3.8, "Kr–C": 7.0, "Molière": 11.2}, "of_the_methods_but_Hartree–Fock": {"spread_in_%_of_r²SCAN's_distance": 3.3, "against_ZBL": "all stop the atoms closer together"}}, {"energy_eV": 10, "distance_Å": {"r²SCAN": 1.504, "LDA": 1.477, "PBE0": 1.501, "ωB97M-V": 1.498, "Hartree–Fock": 1.538, "MP2": 1.502, "CCSD(T)": 1.498, "ZBL": 1.497, "Kr–C": 1.569, "Molière": 1.665}, "formulas'_errors_in_%_of_r²SCAN's_distance": {"ZBL": -0.4, "Kr–C": 4.4, "Molière": 10.7}, "of_the_methods_but_Hartree–Fock": {"spread_in_%_of_r²SCAN's_distance": 1.8, "against_ZBL": "they disagree on the sign"}}, {"energy_eV": 30, "distance_Å": {"r²SCAN": 1.205, "LDA": 1.19, "PBE0": 1.204, "ωB97M-V": 1.204, "Hartree–Fock": 1.223, "MP2": 1.206, "CCSD(T)": 1.205, "ZBL": 1.158, "Kr–C": 1.22, "Molière": 1.318}, "formulas'_errors_in_%_of_r²SCAN's_distance": {"ZBL": -3.9, "Kr–C": 1.2, "Molière": 9.3}, "of_the_methods_but_Hartree–Fock": {"spread_in_%_of_r²SCAN's_distance": 1.3, "against_ZBL": "all stop the atoms farther apart"}}, {"energy_eV": 100, "distance_Å": {"r²SCAN": 0.856, "LDA": 0.849, "PBE0": 0.855, "ωB97M-V": 0.855, "Hartree–Fock": 0.862, "MP2": 0.856, "CCSD(T)": 0.856, "ZBL": 0.838, "Kr–C": 0.883, "Molière": 0.961}, "formulas'_errors_in_%_of_r²SCAN's_distance": {"ZBL": -2.1, "Kr–C": 3.1, "Molière": 12.3}, "of_the_methods_but_Hartree–Fock": {"spread_in_%_of_r²SCAN's_distance": 0.9, "against_ZBL": "all stop the atoms farther apart"}}, {"energy_eV": 300, "distance_Å": {"r²SCAN": 0.608, "LDA": 0.606, "PBE0": 0.608, "ωB97M-V": 0.609, "Hartree–Fock": 0.61, "MP2": 0.609, "CCSD(T)": 0.609, "ZBL": 0.594, "Kr–C": 0.626, "Molière": 0.669}, "formulas'_errors_in_%_of_r²SCAN's_distance": {"ZBL": -2.3, "Kr–C": 2.9, "Molière": 10.1}, "of_the_methods_but_Hartree–Fock": {"spread_in_%_of_r²SCAN's_distance": 0.4, "against_ZBL": "all stop the atoms farther apart"}}, {"energy_eV": 1000, "distance_Å": {"r²SCAN": 0.4011, "LDA": 0.3998, "PBE0": 0.401, "ωB97M-V": 0.4013, "Hartree–Fock": 0.4023, "MP2": 0.4013, "CCSD(T)": 0.4014, "ZBL": 0.3832, "Kr–C": 0.4008, "Molière": 0.4087}, "formulas'_errors_in_%_of_r²SCAN's_distance": {"ZBL": -4.5, "Kr–C": -0.1, "Molière": 1.9}, "of_the_methods_but_Hartree–Fock": {"spread_in_%_of_r²SCAN's_distance": 0.4, "against_ZBL": "all stop the atoms farther apart"}}, {"energy_eV": 3000, "distance_Å": {"r²SCAN": 0.2428, "LDA": 0.2424, "PBE0": 0.2427, "ωB97M-V": 0.2428, "Hartree–Fock": 0.2431, "MP2": 0.2428, "CCSD(T)": 0.2428, "ZBL": 0.2382, "Kr–C": 0.2453, "Molière": 0.2418}, "formulas'_errors_in_%_of_r²SCAN's_distance": {"ZBL": -1.9, "Kr–C": 1.0, "Molière": -0.4}, "of_the_methods_but_Hartree–Fock": {"spread_in_%_of_r²SCAN's_distance": 0.2, "against_ZBL": "all stop the atoms farther apart"}}]}, "momentum_transfer_cross_section": {"about": "The classical scattering integral of 1 − cos θ over the impact area, at that energy in the centre-of-mass frame, by our own quadrature. A calculated curve counts only where it's positive, so the pair's attraction is left out. The nuclear stopping is the energy that the moving atom loses to one at rest, integrated over the impact area, and so is that area times half its loss in a head-on collision. It's for the elements' mean masses, and leaves out electronic stopping.", "values": [{"energy_eV": 100, "area_Å²": {"r²SCAN": 2.93, "LDA": 2.88, "PBE0": 2.93, "ωB97M-V": 2.93, "Hartree–Fock": 2.99, "MP2": 2.94, "CCSD(T)": 2.94, "ZBL": 2.72, "Kr–C": 3.03, "Molière": 3.58}, "formulas'_errors_in_%_of_r²SCAN's_area": {"ZBL": -7.3, "Kr–C": 3.1, "Molière": 22.2}, "nuclear_stopping": {"Na on K": {"energy_in_the_laboratory_eV": 159, "eV_Å²": {"r²SCAN": 217.0, "ZBL": 201.0}}, "K on Na": {"energy_in_the_laboratory_eV": 270, "eV_Å²": {"r²SCAN": 370.0, "ZBL": 342.0}}}}, {"energy_eV": 300, "area_Å²": {"r²SCAN": 1.49, "LDA": 1.47, "PBE0": 1.48, "ωB97M-V": 1.49, "Hartree–Fock": 1.5, "MP2": 1.49, "CCSD(T)": 1.49, "ZBL": 1.43, "Kr–C": 1.58, "Molière": 1.86}, "formulas'_errors_in_%_of_r²SCAN's_area": {"ZBL": -4.0, "Kr–C": 6.6, "Molière": 25.0}, "nuclear_stopping": {"Na on K": {"energy_in_the_laboratory_eV": 476, "eV_Å²": {"r²SCAN": 330.0, "ZBL": 317.0}}, "K on Na": {"energy_in_the_laboratory_eV": 810, "eV_Å²": {"r²SCAN": 561.0, "ZBL": 539.0}}}}, {"energy_eV": 1000, "area_Å²": {"r²SCAN": 0.682, "LDA": 0.679, "PBE0": 0.682, "ωB97M-V": 0.683, "Hartree–Fock": 0.686, "MP2": 0.683, "CCSD(T)": 0.683, "ZBL": 0.628, "Kr–C": 0.693, "Molière": 0.757}, "formulas'_errors_in_%_of_r²SCAN's_area": {"ZBL": -7.9, "Kr–C": 1.6, "Molière": 10.9}, "nuclear_stopping": {"Na on K": {"energy_in_the_laboratory_eV": 1588, "eV_Å²": {"r²SCAN": 505.0, "ZBL": 465.0}}, "K on Na": {"energy_in_the_laboratory_eV": 2701, "eV_Å²": {"r²SCAN": 859.0, "ZBL": 791.0}}}}, {"energy_eV": 3000, "area_Å²": {"r²SCAN": 0.277, "LDA": 0.276, "PBE0": 0.277, "ωB97M-V": 0.277, "Hartree–Fock": 0.278, "MP2": 0.277, "CCSD(T)": 0.277, "ZBL": 0.262, "Kr–C": 0.283, "Molière": 0.285}, "formulas'_errors_in_%_of_r²SCAN's_area": {"ZBL": -5.4, "Kr–C": 2.1, "Molière": 2.8}, "nuclear_stopping": {"Na on K": {"energy_in_the_laboratory_eV": 4764, "eV_Å²": {"r²SCAN": 616.0, "ZBL": 582.0}}, "K on Na": {"energy_in_the_laboratory_eV": 8102, "eV_Å²": {"r²SCAN": 1050.0, "ZBL": 990.0}}}}]}, "electronic_states": {"about": "In r²SCAN. The screening is the energy as a share of the bare nuclei's repulsion. The spin is the excess of electrons with one spin over those with the other, or 2S. Where S² is well over S(S + 1), the determinant mixes several spin states, and its spin needn't be the true ground state's. Other methods' spins are given where their lowest configuration's differs. A dipole is positive if the second atom's end is. The next configuration's energy is over the lowest's, and is given only where one that was run lies within 1 eV. It has to differ in its numbers of σ, π, δ or φ electrons, or of doubly filled orbitals.", "values": [{"distance_Å": 0.125, "screening": 0.438, "electrons": "14 σ, 12 π, 4 δ", "spin": 0, "S²": 0.0, "highest_filled_level_eV": -4.32, "dipole_D": 4.33, "starts_tried": 4}, {"distance_Å": 0.15, "screening": 0.385, "electrons": "14 σ, 12 π, 4 δ", "spin": 0, "S²": 0.0, "highest_filled_level_eV": -4.64, "dipole_D": 4.28, "starts_tried": 5}, {"distance_Å": 0.2, "screening": 0.298, "electrons": "14 σ, 12 π, 4 δ", "spin": 0, "S²": 0.0, "highest_filled_level_eV": -4.97, "dipole_D": 4.35, "starts_tried": 6}, {"distance_Å": 0.25, "screening": 0.234, "electrons": "14 σ, 12 π, 4 δ", "spin": 0, "S²": 0.0, "highest_filled_level_eV": -4.96, "dipole_D": 4.25, "starts_tried": 8}, {"distance_Å": 0.3, "screening": 0.189, "electrons": "14 σ, 12 π, 4 δ", "spin": 0, "S²": 0.0, "highest_filled_level_eV": -4.67, "dipole_D": 1.4, "spin_in_other_methods": {"Hartree–Fock": 2}, "starts_tried": 11}, {"distance_Å": 0.35, "screening": 0.157, "electrons": "15 σ, 12 π, 3 δ", "spin": 2, "S²": 2.0, "highest_filled_level_eV": -5.21, "dipole_D": 0.25, "spin_in_other_methods": {"LDA": 0}, "next_configuration_eV": 0.93, "starts_tried": 14}, {"distance_Å": 0.4, "screening": 0.134, "electrons": "15 σ, 12 π, 3 δ", "spin": 2, "S²": 2.0, "highest_filled_level_eV": -4.41, "dipole_D": -0.07, "starts_tried": 15}, {"distance_Å": 0.45, "screening": 0.112, "electrons": "16 σ, 12 π, 2 δ", "spin": 2, "S²": 2.23, "highest_filled_level_eV": -4.87, "dipole_D": 0.58, "starts_tried": 18}, {"distance_Å": 0.5, "screening": 0.0921, "electrons": "17 σ, 12 π, 1 δ", "spin": 2, "S²": 2.01, "highest_filled_level_eV": -4.29, "dipole_D": 0.6, "next_configuration_eV": 0.26, "starts_tried": 22}, {"distance_Å": 0.6, "screening": 0.0625, "electrons": "17 σ, 12 π, 1 δ", "spin": 2, "S²": 2.0, "highest_filled_level_eV": -3.38, "dipole_D": 0.45, "starts_tried": 19}, {"distance_Å": 0.7, "screening": 0.0443, "electrons": "17 σ, 12 π, 1 δ", "spin": 2, "S²": 2.0, "highest_filled_level_eV": -2.37, "dipole_D": 1.06, "spin_in_other_methods": {"LDA": 0, "PBE0": 0, "ωB97M-V": 0, "Hartree–Fock": 0, "MP2": 0, "CCSD(T)": 0}, "next_configuration_eV": 0.22, "starts_tried": 15}, {"distance_Å": 0.8, "screening": 0.0329, "electrons": "18 σ, 12 π", "spin": 0, "S²": 0.0, "highest_filled_level_eV": -3.55, "dipole_D": 3.1, "next_configuration_eV": 0.47, "starts_tried": 12}, {"distance_Å": 0.9, "screening": 0.0255, "electrons": "18 σ, 12 π", "spin": 0, "S²": 0.0, "highest_filled_level_eV": -3.52, "dipole_D": 2.79, "next_configuration_eV": 0.66, "starts_tried": 12}, {"distance_Å": 1.0, "screening": 0.0202, "electrons": "18 σ, 12 π", "spin": 0, "S²": 0.0, "highest_filled_level_eV": -3.54, "dipole_D": 2.53, "next_configuration_eV": 0.92, "starts_tried": 12}, {"distance_Å": 1.1, "screening": 0.0159, "electrons": "18 σ, 12 π", "spin": 0, "S²": 0.0, "highest_filled_level_eV": -3.52, "dipole_D": 2.49, "starts_tried": 12}, {"distance_Å": 1.2, "screening": 0.0122, "electrons": "18 σ, 12 π", "spin": 0, "S²": 0.0, "highest_filled_level_eV": -3.46, "dipole_D": 2.52, "starts_tried": 12}, {"distance_Å": 1.3, "screening": 0.00917, "electrons": "18 σ, 12 π", "spin": 0, "S²": 0.0, "highest_filled_level_eV": -3.4, "dipole_D": 2.55, "starts_tried": 12}, {"distance_Å": 1.4, "screening": 0.00682, "electrons": "18 σ, 12 π", "spin": 0, "S²": 0.0, "highest_filled_level_eV": -3.35, "dipole_D": 2.54, "starts_tried": 12}, {"distance_Å": 1.5, "screening": 0.00505, "electrons": "18 σ, 12 π", "spin": 0, "S²": 0.0, "highest_filled_level_eV": -3.31, "dipole_D": 2.52, "starts_tried": 12}, {"distance_Å": 1.6, "screening": 0.00376, "electrons": "18 σ, 12 π", "spin": 0, "S²": 0.0, "highest_filled_level_eV": -3.28, "dipole_D": 2.49, "starts_tried": 12}, {"distance_Å": 1.8, "screening": 0.00213, "electrons": "18 σ, 12 π", "spin": 0, "S²": 0.0, "highest_filled_level_eV": -3.22, "dipole_D": 2.43, "starts_tried": 12}, {"distance_Å": 2.0, "screening": 0.00126, "electrons": "18 σ, 12 π", "spin": 0, "S²": 0.0, "highest_filled_level_eV": -3.18, "dipole_D": 2.41, "starts_tried": 12}, {"distance_Å": 2.2, "screening": 0.000729, "electrons": "18 σ, 12 π", "spin": 0, "S²": 0.0, "highest_filled_level_eV": -3.12, "dipole_D": 2.45, "starts_tried": 8}, {"distance_Å": 2.4, "screening": 0.000364, "electrons": "18 σ, 12 π", "spin": 0, "S²": 0.0, "highest_filled_level_eV": -3.07, "dipole_D": 2.53, "next_configuration_eV": 0.98, "starts_tried": 8}, {"distance_Å": 2.6, "screening": 8.16e-05, "electrons": "18 σ, 12 π", "spin": 0, "S²": 0.0, "highest_filled_level_eV": -3.01, "dipole_D": 2.62, "next_configuration_eV": 0.94, "starts_tried": 8}, {"distance_Å": 2.8, "screening": -0.000146, "electrons": "18 σ, 12 π", "spin": 0, "S²": 0.0, "highest_filled_level_eV": -2.95, "dipole_D": 2.72, "next_configuration_eV": 0.9, "starts_tried": 8}]}, "convergence_with_the_basis": [{"distance_Å": 0.25, "r²SCAN_eV": {"double_zeta": 2840.8, "triple_zeta": 2818.3, "quadruple_zeta": 2816.8}, "triple_over_quadruple_in_%": 0.1}, {"distance_Å": 0.6, "r²SCAN_eV": {"double_zeta": 316.7, "triple_zeta": 313.4, "quadruple_zeta": 313.1}, "triple_over_quadruple_in_%": 0.1}, {"distance_Å": 1.2, "r²SCAN_eV": {"double_zeta": 30.97, "triple_zeta": 30.59, "quadruple_zeta": 30.56}, "triple_over_quadruple_in_%": 0.1}, {"distance_Å": 1.8, "r²SCAN_eV": {"double_zeta": 3.59, "triple_zeta": 3.567, "quadruple_zeta": 3.561}, "triple_over_quadruple_in_%": 0.1}], "against_VASP": {"about": "How close VASP's PAW files can come. These are other runs than those above: r²SCAN without spin and with Fermi smearing of 0.3 eV, for the pair and its atoms, so that both codes treat spin and occupations alike. The values are free energies. VASP had its PBE-made files, a cubic box of 11 Å and the stated cutoff. Its error is against PySCF with all electrons, and includes those of its frozen cores, its overlapping spheres, its cutoff and its box, and that of PySCF's basis. The box's reached 3.5% in tests with Cs, at 3 eV. VASP's error is given as a percentage only where the all-electron repulsion is over 3 eV. A null is a run that didn't converge or finish, as VASP's may not where its spheres overlap far.", "values": [{"distance_Å": 0.7, "all_electrons_eV": 190.2, "VASP_eV": {"Na and K_pv at 400 eV": 13.6, "Na_pv and K_sv at 400 eV": 217.7, "Na_sv_GW and K_sv_GW at 900 eV": 279.6}, "error_in_%": {"Na and K_pv at 400 eV": -92.9, "Na_pv and K_sv at 400 eV": 14.4, "Na_sv_GW and K_sv_GW at 900 eV": 47.0}}, {"distance_Å": 0.8, "all_electrons_eV": 123.7, "VASP_eV": {"Na and K_pv at 400 eV": 5.327, "Na_pv and K_sv at 400 eV": 136.6, "Na_sv_GW and K_sv_GW at 900 eV": 178.6}, "error_in_%": {"Na and K_pv at 400 eV": -95.7, "Na_pv and K_sv at 400 eV": 10.4, "Na_sv_GW and K_sv_GW at 900 eV": 44.3}}, {"distance_Å": 0.9, "all_electrons_eV": 85.36, "VASP_eV": {"Na and K_pv at 400 eV": 2.683, "Na_pv and K_sv at 400 eV": 94.64, "Na_sv_GW and K_sv_GW at 900 eV": 115.5}, "error_in_%": {"Na and K_pv at 400 eV": -96.9, "Na_pv and K_sv at 400 eV": 10.9, "Na_sv_GW and K_sv_GW at 900 eV": 35.3}}, {"distance_Å": 1.0, "all_electrons_eV": 60.94, "VASP_eV": {"Na and K_pv at 400 eV": 3.26, "Na_pv and K_sv at 400 eV": 70.19, "Na_sv_GW and K_sv_GW at 900 eV": 74.69}, "error_in_%": {"Na and K_pv at 400 eV": -94.7, "Na_pv and K_sv at 400 eV": 15.2, "Na_sv_GW and K_sv_GW at 900 eV": 22.6}}, {"distance_Å": 1.1, "all_electrons_eV": 43.61, "VASP_eV": {"Na and K_pv at 400 eV": 5.005, "Na_pv and K_sv at 400 eV": 50.41, "Na_sv_GW and K_sv_GW at 900 eV": 48.47}, "error_in_%": {"Na and K_pv at 400 eV": -88.5, "Na_pv and K_sv at 400 eV": 15.6, "Na_sv_GW and K_sv_GW at 900 eV": 11.1}}, {"distance_Å": 1.2, "all_electrons_eV": 30.74, "VASP_eV": {"Na and K_pv at 400 eV": 6.44, "Na_pv and K_sv at 400 eV": 34.46, "Na_sv_GW and K_sv_GW at 900 eV": 32.1}, "error_in_%": {"Na and K_pv at 400 eV": -79.1, "Na_pv and K_sv at 400 eV": 12.1, "Na_sv_GW and K_sv_GW at 900 eV": 4.4}}, {"distance_Å": 1.3, "all_electrons_eV": 21.38, "VASP_eV": {"Na and K_pv at 400 eV": 6.946, "Na_pv and K_sv at 400 eV": 23.14, "Na_sv_GW and K_sv_GW at 900 eV": 21.76}, "error_in_%": {"Na and K_pv at 400 eV": -67.5, "Na_pv and K_sv at 400 eV": 8.2, "Na_sv_GW and K_sv_GW at 900 eV": 1.8}}, {"distance_Å": 1.4, "all_electrons_eV": 14.8, "VASP_eV": {"Na and K_pv at 400 eV": 6.623, "Na_pv and K_sv at 400 eV": 15.62, "Na_sv_GW and K_sv_GW at 900 eV": 14.99}, "error_in_%": {"Na and K_pv at 400 eV": -55.2, "Na_pv and K_sv at 400 eV": 5.6, "Na_sv_GW and K_sv_GW at 900 eV": 1.3}}, {"distance_Å": 1.5, "all_electrons_eV": 10.27, "VASP_eV": {"Na and K_pv at 400 eV": 5.83, "Na_pv and K_sv at 400 eV": 10.72, "Na_sv_GW and K_sv_GW at 900 eV": 10.45}, "error_in_%": {"Na and K_pv at 400 eV": -43.2, "Na_pv and K_sv at 400 eV": 4.4, "Na_sv_GW and K_sv_GW at 900 eV": 1.8}}, {"distance_Å": 1.6, "all_electrons_eV": 7.196, "VASP_eV": {"Na and K_pv at 400 eV": 4.864, "Na_pv and K_sv at 400 eV": 7.485, "Na_sv_GW and K_sv_GW at 900 eV": 7.384}, "error_in_%": {"Na and K_pv at 400 eV": -32.4, "Na_pv and K_sv at 400 eV": 4.0, "Na_sv_GW and K_sv_GW at 900 eV": 2.6}}, {"distance_Å": 1.8, "all_electrons_eV": 3.684, "VASP_eV": {"Na and K_pv at 400 eV": 3.075, "Na_pv and K_sv at 400 eV": 3.813, "Na_sv_GW and K_sv_GW at 900 eV": 3.806}, "error_in_%": {"Na and K_pv at 400 eV": -16.5, "Na_pv and K_sv at 400 eV": 3.5, "Na_sv_GW and K_sv_GW at 900 eV": 3.3}}]}, "run_times": ["a free atom's levels in PySCF, in r²SCAN and then Hartree–Fock, to choose its frozen core, 2 runs (1 atoms): 3 s each on 16 vCPUs (AMD EPYC).", "all-electron runs of a free atom in PySCF: a search of its configurations in r²SCAN, and then LDA, PBE0, ωB97M-V, Hartree–Fock, MP2 and CCSD(T), 2 runs (1 atoms): 11 to 16 s each on 16 vCPUs (AMD EPYC).", "all-electron runs of the pair at each distance in PySCF: a search of its configurations in r²SCAN, and then LDA, PBE0, ωB97M-V, Hartree–Fock, MP2 and CCSD(T) (2 atoms): 2,057 s on 16 vCPUs (Intel Xeon).", "a search of the pair's configurations, in all-electron Hartree–Fock in PySCF (2 atoms): 78 s on 16 vCPUs (AMD EPYC).", "all-electron r²SCAN single points without spin in PySCF, of the pair and its atoms (2 atoms): 32 s on 16 vCPUs (Intel Xeon)."]}